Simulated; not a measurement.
{"material": "Au2HfAl", "space_group": "Fm-3m (225)", "method": "Plane-wave PAW DFT in our DFT code, on a perfect, fully ordered crystal, which may really be disordered, or stable only at another pressure or temperature. The main method, r²SCAN, relaxed it at 0 K within its space group, and searched its primitive cell for a lower electronic or magnetic state. Its Fermi surface is in r²SCAN, PBEsol, LAK (the meta-GGA of Lebeda, Aschebrock and Kümmel), HSE06 and r²SCAN with spin–orbit coupling, all from that structure and any moments, with no further search. Spin–orbit coupling is left out unless it's named. The interpolated bands were cut into sheets at a row of energies, for a thermal mean at 295 K, and Chambers's formula was summed over the electrons' semiclassical orbits on them, without magnetic breakdown. Except in any section on phonons, the scattering isn't calculated. Every state is assumed to have either the same mean free path λ or the same relaxation time, whose size then cancels from the weak-field Hall coefficient.", "definitions": "The Hall tensor R is that of E = (R B) × J, and is negative for electrons. Its mean is a third of its trace. The Hall density is 1/|eR|, from that mean, and counts the carriers only for a single round pocket. ρλ is the resistivity times an equal path, and its mean is that of the mean conductivity. The Hall mobility is the size of the mean R over the mean resistivity, so in an anisotropic metal it mixes directions. It's left out where the anisotropy is extreme, or puts it above the mobility for every choice of axes. The ballistic conductance is per area of the named plane. x lies along a, y in the plane of a and b, and z at right angles to both.", "tests": "Our tests, as shares of a Hall tensor's largest component (or of 0.5e-10 m³/C, if that is more), for assumed scattering: in the main method, finer meshes and sheets moved about 4,000 metals' tensors at 0 K by a median 0.3%, about one in 100 by over 10%, and the worst by 56%. Our own sum over the triangles stands in for the orbits where the usual sheets failed, where ρλ differs over tenfold between directions, or where the tensors at 0 and 295 K lie very far apart. In PBEsol, VASP with BoltzTraP2 repeated 131 cells of up to 8 atoms within a median 2.5% for equal paths and 5% for equal times, though a tenth were over about 20% off, and the worst 73%. The finer settings moved the mean transverse magnetoresistance at 100 T nm by a median 0.3% of itself and up to 20%, where it's over 0.001%. HSE06's k-mesh is twice as coarse as the others', and neither it nor the phonons' meshes were tested.", "lab_check": "Our Hall coefficients missed their lab check, which was fixed beforehand for equal paths. In 15 nonmagnetic compounds at room temperature, two of them silicides and none an aluminide, the main method's differed from the measured ones by a median 59%, with one sign wrong, and 5 of 14 elements' signs were wrong too. For equal times the compounds' differed by 57%, with no sign wrong. With the phonons' own scattering they differed by 39%, with no sign wrong, in the 14 that gave a value. Most of the measurements are of films or were read off figures, and three doubtful ones were left out. Other studies of three of our worst misses, which we looked for only afterwards, differ from those used by up to tenfold and lie nearer to ours, so these figures may overstate our errors up to twofold.", "series": ["Crystals in Fm-3m with 1 Al, 1 Hf and 2 X in the primitive cell: Hall coefficients", "Crystals in Fm-3m with 1 Al, 2 Au and 1 X in the primitive cell: Hall coefficients"], "doubts": ["Some of these results are doubtful; see the notes after them."], "with_the_phonons'_scattering": {"method": "The linearised Boltzmann equation was solved at 295 K, at each functional's own 0 K lattice and without spin–orbit coupling, with harmonic phonons and their couplings from density-functional perturbation theory. It leaves out thermal expansion, anharmonicity, defects and all other scattering. The mean free path is ρλ over the resistivity, averaged over three axes.", "by_method": {"RPBE": {"Hall_coefficient_1e-10_m3_C": -3.94, "resistivity_uohm_cm": 31.1, "mean_free_path_nm": 4.44, "Hall_mobility_cm2_V_s": 13.0, "cell_lengths_A": [6.669, 6.669, 6.669]}}, "no_result": {"r²SCAN": "Its harmonic phonons have imaginary modes, of up to 1.2i meV, beside which the scattering has no converged value.", "PBEsol": "Its harmonic phonons have imaginary modes, of up to 2.1i meV, beside which the scattering has no converged value."}, "the_resistivity's_lab_check": "This method missed its lab check. At room temperature the main method differed from the measured phonon-limited resistivities of 10 compounds by a factor of 1.6 on average (7 too low). Studies of one compound can differ by 70%. It differed from 16 less certain values, most of which include defects' resistance, by a factor of 1.9 on average (15 too low)."}, "Hall_coefficient_at_295_K_for_assumed_scattering_1e-10_m3_C": {"r²SCAN": {"equal_mean_free_paths": -3.64, "equal_relaxation_times": -3.79}, "PBEsol": {"equal_mean_free_paths": -3.52, "equal_relaxation_times": -3.72}, "LAK": {"equal_mean_free_paths": -3.64, "equal_relaxation_times": -3.75}, "HSE06": {"equal_mean_free_paths": -4.12, "equal_relaxation_times": -3.87}, "r²SCAN with spin–orbit coupling": {"equal_mean_free_paths": -3.76, "equal_relaxation_times": -3.81}}, "its_mean_for_equal_paths": {"sign": "All 5 methods with a value have it negative, though they share that assumption.", "range_across_methods_1e-10_m3_C": 0.6, "as_percent_of_their_mean_size": 16.0}, "from_that_mean": {"r²SCAN": {"sign": "as of electrons", "Hall_density_1e22_per_cm3": 1.71, "Hall_density_per_atom": 0.304, "Hall_mobility_for_each_nm_of_path_cm2_V_s": 2.68}, "PBEsol": {"sign": "as of electrons", "Hall_density_1e22_per_cm3": 1.77, "Hall_density_per_atom": 0.315, "Hall_mobility_for_each_nm_of_path_cm2_V_s": 2.62}, "LAK": {"sign": "as of electrons", "Hall_density_1e22_per_cm3": 1.71, "Hall_density_per_atom": 0.304, "Hall_mobility_for_each_nm_of_path_cm2_V_s": 2.68}, "HSE06": {"sign": "as of electrons", "Hall_density_1e22_per_cm3": 1.51, "Hall_density_per_atom": 0.269, "Hall_mobility_for_each_nm_of_path_cm2_V_s": 3.03}, "r²SCAN with spin–orbit coupling": {"sign": "as of electrons", "Hall_density_1e22_per_cm3": 1.66, "Hall_density_per_atom": 0.295, "Hall_mobility_for_each_nm_of_path_cm2_V_s": 2.75}}, "by_band_in_r²SCAN_for_equal_paths": {"about": "The bands near the Fermi level, upwards in energy, but for those with next to no part. Two that a screw axis sticks together on a face of the zone count as one.", "bands": [{"percent_of_the_conductivity": 0.6, "part_of_the_mean_Hall_coefficient_1e-10_m3_C": 0.543}, {"percent_of_the_conductivity": 99.4, "part_of_the_mean_Hall_coefficient_1e-10_m3_C": -4.19}]}, "magnetoresistance": {"about": "The rise of the resistivity in a field, in % and to no finer than 0.001, for equal paths. It depends only on the field times the path. A mean is over fields and currents along x, y and z. These values have no lab check.", "transverse_mean": {"r²SCAN": {"100 T nm": 0.48, "1000 T nm": 7.4}, "PBEsol": {"100 T nm": 0.51, "1000 T nm": 8.0}, "LAK": {"100 T nm": 0.48, "1000 T nm": 7.2}, "HSE06": {"100 T nm": 0.4, "1000 T nm": 7.4}, "r²SCAN with spin–orbit coupling": {"100 T nm": 0.35, "1000 T nm": 6.7}}, "longitudinal_mean": {"r²SCAN": {"100 T nm": 0.31, "1000 T nm": 5.9}, "PBEsol": {"100 T nm": 0.31, "1000 T nm": 6.2}, "LAK": {"100 T nm": 0.3, "1000 T nm": 5.6}, "HSE06": {"100 T nm": 0.35, "1000 T nm": 6.5}, "r²SCAN with spin–orbit coupling": {"100 T nm": 0.19, "1000 T nm": 5.3}}}, "Fermi_surface": {"r²SCAN": {"rho_lambda_1e-16_ohm_m2": 13.6, "mean_speed_1e5_m_s": 9.6, "ballistic_conductance_1e15_S_m2": {"(001)": 0.521, "(110)": 0.549, "(111)": 0.584}}, "PBEsol": {"rho_lambda_1e-16_ohm_m2": 13.5, "mean_speed_1e5_m_s": 8.96, "ballistic_conductance_1e15_S_m2": {"(001)": 0.528, "(110)": 0.556, "(111)": 0.588}}, "LAK": {"rho_lambda_1e-16_ohm_m2": 13.6, "mean_speed_1e5_m_s": 9.99, "ballistic_conductance_1e15_S_m2": {"(001)": 0.52, "(110)": 0.548, "(111)": 0.583}}, "HSE06": {"rho_lambda_1e-16_ohm_m2": 13.6, "mean_speed_1e5_m_s": 10.7, "ballistic_conductance_1e15_S_m2": {"(001)": 0.518, "(110)": 0.547, "(111)": 0.586}}, "r²SCAN with spin–orbit coupling": {"rho_lambda_1e-16_ohm_m2": 13.7, "mean_speed_1e5_m_s": 9.44, "ballistic_conductance_1e15_S_m2": {"(001)": 0.516, "(110)": 0.545, "(111)": 0.581}}}, "at_0_K": {"Hall_coefficient_1e-10_m3_C": {"r²SCAN": {"equal_mean_free_paths": -3.62, "equal_relaxation_times": -3.8}}, "largest_change_of_a_component_with_finer_meshes_and_sheets_in_r²SCAN": {"equal_mean_free_paths": {"1e-10_m3_C": 0.003, "percent_of_the_largest_component": 0.1}, "equal_relaxation_times": {"1e-10_m3_C": 0.002, "percent_of_the_largest_component": 0.1}}}, "copper_calculated_likewise": {"Hall_coefficient_at_295_K_1e-10_m3_C": {"with_the_phonons'_scattering": {"r²SCAN": -0.399, "PBEsol": -0.389, "RPBE": -0.477}, "equal_mean_free_paths": {"r²SCAN": -0.357, "PBEsol": -0.358, "LAK": -0.35, "HSE06": -0.375}, "equal_relaxation_times": {"r²SCAN": -0.452, "PBEsol": -0.453, "LAK": -0.444, "HSE06": -0.472}}, "transverse_magnetoresistance_at_100_T_nm_percent": {"r²SCAN": 0.027, "PBEsol": 0.027, "LAK": 0.027, "HSE06": 0.028}}, "structure_in_r²SCAN": {"conventional_cell": {"lengths_A": [6.5732, 6.5732, 6.5732], "angles_deg": [90.0, 90.0, 90.0]}, "primitive_vectors_A": [[0.0, 3.2866, 3.2866], [3.2866, 0.0, 3.2866], [3.2866, 3.2866, 0.0]], "fractional_sites": [["Au", 0.25, 0.25, 0.25], ["Au", 0.75, 0.75, 0.75], ["Hf", 0.0, 0.0, 0.0], ["Al", 0.5, 0.5, 0.5]]}, "notes_on_the_results": {"doubts": ["Its lattice has imaginary harmonic phonons at 295 K in r²SCAN and PBEsol, of up to 2.1i meV. Whether the real crystal keeps this structure wasn't calculated. In r²SCAN and PBEsol the program warned that its phonons hadn't converged with their meshes."]}, "run_times": ["r²SCAN relaxation of the crystal, with a search for lower electronic states, in our DFT code (4 atoms): 48 s on 32 vCPUs (Intel Xeon).", "r²SCAN Fermi sheets at 295 K, with their orbits in a magnetic field, in our DFT code (4 atoms): 125 s on 16 vCPUs (Intel Xeon).", "r²SCAN Fermi sheets at 0 K, with their orbits in a magnetic field, in our DFT code, 2 runs (4 atoms): 9 to 22 s each on 16 vCPUs (AMD EPYC, AMD EPYC 9R45).", "PBEsol Fermi sheets at 295 K, with their orbits in a magnetic field, in our DFT code (4 atoms): 95 s on 16 vCPUs (AMD EPYC).", "LAK Fermi sheets at 295 K, with their orbits in a magnetic field, in our DFT code (4 atoms): 74 s on 16 vCPUs (AMD EPYC).", "HSE06 Fermi sheets at 295 K, with their orbits in a magnetic field, in our DFT code (4 atoms): 185 s on 16 vCPUs (Intel Xeon).", "r²SCAN with spin–orbit coupling Fermi sheets at 295 K, with their orbits in a magnetic field, in our DFT code (4 atoms): 66 s on 16 vCPUs (AMD EPYC).", "r²SCAN phonons and their Hall coefficient, in our DFT code (4 atoms): 288 s on 32 vCPUs (AMD EPYC).", "PBEsol relaxation of the crystal, with a search for lower electronic states, in our DFT code (4 atoms): 40 s on 32 vCPUs (Intel Xeon).", "PBEsol phonons and their Hall coefficient, in our DFT code (4 atoms): 371 s on 32 vCPUs (AMD EPYC).", "RPBE relaxation of the crystal, with a search for lower electronic states, in our DFT code (4 atoms): 20 s on 32 vCPUs (AMD EPYC).", "RPBE phonons and their Hall coefficient, in our DFT code (4 atoms): 553 s on 32 vCPUs (AMD EPYC)."]}